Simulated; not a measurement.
{"formula": "Sm2SnS5", "space_group": "Pbam", "property": "refractive index and optical absorption", "method": {"name": "r²SCAN by independent particles, moved to HSE06's gap, without excitons, local fields, phonons or spin–orbit coupling", "program": "our DFT code"}, "notes": ["Spin–orbit coupling, which is left out, may lower the onsets.", "The onsets share the error of HSE06's gap. In our tests on six semiconductors with 4f electrons in the core, HSE06's gap was narrower than the measured one, mostly an edge of absorption, by 0.35 eV on average and by up to 0.6.", "The remaining notes are on the crystal's structure and ground state.", "Sm is calculated as trivalent, with its 4f electrons held in the core, so their moment and levels are left out. Its PAW file is pslibrary's, regenerated with an added f projector that was set by agreement with VASP.", "The ground state's band edges weren't searched for again with spin–orbit coupling, so its gap with that may be too wide. The ground state's two gaps alone don't show whether spin–orbit coupling has inverted the bands.", "The ground state's values with spin–orbit coupling are our DFT code's without it, plus the changes that VASP finds in r²SCAN, since our DFT code can't add it with our PAW files that hold 4f electrons in the core."], "caution": "Some of these results are doubtful; see the notes after them.", "structure": {"cell": {"a": 7.835, "b": 11.414, "c": 3.867}, "sites": [["Sm", "4g", 0.0356, 0.327, 0], ["Sn", "2b", 0, 0, 0.5], ["S", "2d", 0, 0.5, 0.5], ["S", "4g", 0.1711, 0.0912, 0], ["S", "4h", 0.1709, 0.8057, 0.5]], "relaxed_in": "r²SCAN", "starting_structure": "a calculated one from the Materials Project"}, "values": {"refractive_index_at_long_wavelengths": 2.91, "electronic_permittivity": 8.46, "refractive_index_at_589_nm": 3.2, "refractive_index_at_589_nm_by_polarisation": {"along a": 3.29, "along b": 3.22, "along c": 3.1}, "birefringence_at_long_wavelengths": 0.065, "birefringence_at_589_nm": 0.189, "abbe_number": null, "onset_of_direct_absorption_at_1_per_μm_eV": 1.08, "onset_above_band_gap_eV": 0.32, "onset_of_direct_absorption_at_10_per_μm_eV": 2.35, "direct_absorption_at_589_nm_per_μm": 3.2, "efficiency_of_an_ideal_solar_cell_0.5_μm_thick_by_direct_absorption_percent": 18.7}, "ground_state": {"method": "r²SCAN", "program": "our DFT code", "energy_above_hull_meV_per_atom": 0, "magnetic_order_without_4f_moments": "none"}, "notes_on_the_results": {"notes": ["Every transition is moved up by 0.46 eV, which makes the least direct gap 0.82 eV, as in HSE06. The band gap in HSE06 is 0.75 eV, and without phonons nothing is absorbed between the two.", "The transition across r²SCAN's least direct gap, at Γ, is weak: its Kane energy 2|p|²/m is 0.41 eV, as a mean over polarisations (1.2 along a, 0.00 along b and 0.00 along c). The first transition at that point whose mean Kane energy is 1 eV or more lies 3.06 eV higher.", "Some polarisation reaches 1 per μm at 0.83 eV, and at 1.30 eV all of them do, a spread of 0.46 eV. By axis, it is first reached at 0.83 eV along a, 1.11 eV along b and 1.30 eV along c. In between, the strongest absorption falls back to 1.5 per μm, at 1.29 eV.", "Up to 8 eV, the mean ε₂, smoothed, has peaks of 12 at 5.1 eV and 12 at 6.1 eV.", "Light of 589 nm lies above the direct gap, so the index there is the real part of a complex one, which we haven't tested and which can change fast with the wavelength. The mean index rises by 0.1200 from 656 to 486 nm, for an Abbe number of 18.4, which doesn't count, since the crystal absorbs at or near those wavelengths.", "Sunlight (AM1.5G) offers 57.4 mA/cm² above the band gap of 0.75 eV, of which a film 500 nm thick on a mirror, with no reflection at its front, absorbs 43.5 by direct transitions. With only the radiative loss of a perfect absorber with that gap, a film's efficiency would be 18.7%. That is as uncertain as the absorption near the edge.", "The shift exceeds the gap that it corrects, so the strength of the absorption near the edge is uncertain. The 4f electrons of Sm are held in the core, so every transition from or to them is missing, and the real crystal can absorb light below these onsets.", "The remaining notes are on the crystal's structure and ground state.", "In r²SCAN, a gap as narrow as this crystal's is often half the real one, or less."], "on_the_method": {"known_error": "We have no test with 4f electrons held in the core, and in our tests on 54 other crystals with direct gaps over 1.2 eV, it missed the refractive index measured below the gap by 3% on average."}}, "run_times": {"this_property": ["Our DFT code, HSE06 single point with band energies (16 atoms, 48 k-points, bands at 1 k-point): 2.4 min on 16 vCPUs (AMD EPYC).", "Our DFT code, r²SCAN single point with independent-particle optics, 2 runs (16 atoms, 135 k-points): 19 s (1 k-point for the optics, 40 empty bands) and 6.3 min (86 empty bands) on 4 vCPUs (AMD EPYC).", "Together these used 64 vCPU-minutes."]}}